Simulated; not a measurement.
{"formula": "CsBr", "space_group": "Pm-3m", "property": "an insulator's band gap by Slater's half-occupation idea, a semilocal stand-in for GW", "method": {"name": "the DFT-1/2 method, starting from the crystal as relaxed in r²SCAN+rVV10", "program": "VASP 6.6.1; Quantum ESPRESSO 7.5 for the free atoms' tabulated potentials", "run_in": "PBEsol-1/2", "in_general": "Ferreira, Marques and Teles's method (2008) adds to PBEsol the change in an atom's potential on losing half an electron, cut off to give the widest gap. It is self-consistent, without spin–orbit coupling. Against Tran and Blaha's measured gaps (2017), ours average 0.3 eV too wide for 32 semiconductors (at worst 1.0), and too narrow for five wide-gap oxides (0.5), seven wide-gap halides (1.0), and copper(I) oxide and halides (0.9). Quantum ESPRESSO's atomic code gives that change in the potential, and VASP the levels. Our own scripts trim the change, add it to the PAW data, choose the shells and radii, and find the band edges.", "caveats": ["Its base functional and its rule for d shells were kept here partly because the alternatives overshot measured gaps further, and this crystal may have been among those compared."]}, "structure": {"cell": {"a": 4.261}, "sites": [["Cs", "1a", 0, 0, 0], ["Br", "1b", 0.5, 0.5, 0.5]], "relaxed_in": "r²SCAN+rVV10", "starting_structure": "a measured one from the Crystallography Open Database"}, "values": {"band_gap_in_PBEsol-1/2_in_eV": 6.59, "excess_of_the_least_direct_gap_over_the_band_gap_in_PBEsol-1/2_in_eV": 0}, "notes_on_the_results": {"notes": ["Band gap in PBEsol-1/2, by VASP, on the structure that r²SCAN+rVV10 gave: 6.59 eV, direct, at Γ.", "In plain PBEsol, the valence top's projection on the atoms' orbitals is 94% Br p. Half an electron was taken from Br 4p.", "The radius was scanned on a coarser k-mesh, where plain PBEsol gives a gap of 4.39 eV. With Br 4p's potential cut off at 1.85, 2.16 and 2.53 Å, the gap is 6.44, 6.57 and 6.18 eV, so 2.08 Å was taken, at the peak of a curve through those.", "With the correction, the projection is 91% Br p at the valence top, and 78% Cs s and 22% Br s at the conduction bottom. Only 46% of the bottom projects on the atoms' orbitals, so much of it lies outside their spheres, which those shares don't show.", "Band gap in r²SCAN+rVV10 itself, by our DFT code in the ground state: 5.29 eV, direct, at Γ."]}, "run_times": {"this_calculation": ["VASP, PBEsol-1/2 ground state and band-edge search, with the coarser runs that choose the correction (2 atoms, 108 k-points): 25 s on 16 vCPUs (Intel Xeon)."]}}